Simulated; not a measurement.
{"formula": "Ba3Fe2PtO9", "space_group": "P6_3mc", "property": "surface energy and band edges", "of": {"face": "(1 0 -1 2)", "terminations": ["2 O, with Ba3O2 (out of Ba4O3) at 0.71 Å, O at 0.92 Å, Pt (out of PtO2) at 1.35 Å and O at 2.03 Å beneath it as cut", "2 O (out of PtO2), with BaO (out of Ba4O3) at 0.67 Å, Fe at 1.17 Å and O at 1.92 Å beneath it as cut"]}, "method": {"name": "r²SCAN on a slab", "program": "dft"}, "notes": ["The cut isn't flat, but goes round some atoms.", "The cut breaks 28.7 Ba–O (2.84 to 2.97 Å) and 6.1 Fe–O (1.81 to 2.14 Å) bonds per nm², for the two new faces together.", "The slab's two sides differ, so its energy and stress are their means, and any pair of numbers is in the order of the terminations.", "The slab is bare and stoichiometric. A learned potential (PET-OMat) chose its cut.", "The values leave out spin–orbit coupling.", "The remaining notes are on the crystal's structure and ground state.", "With spin–orbit coupling a gap in r²SCAN is usually too narrow, so it needn't be nearer the real one than the gap without.", "r²SCAN can choose the wrong magnetic order, or give one to a crystal that really has none."], "caution": "Some of these results are doubtful; see the notes after them.", "structure": {"cell": {"a": 5.688, "c": 14.069}, "sites": [["Ba", "2a", 0, 0, 0], ["Ba", "2b", "1/3", "2/3", 0.1594], ["Ba", "2b", "1/3", "2/3", 0.8368], ["Fe", "2a", 0, 0, 0.253], ["Fe", "2b", "1/3", "2/3", 0.5973], ["Pt", "2b", "1/3", "2/3", 0.4068], ["O", "6c", 0.1656, 0.8344, 0.3237], ["O", "6c", 0.175, 0.825, 0.6628], ["O", "6c", 0.4818, 0.5182, 0.5026]], "relaxed_in": "r²SCAN", "starting_structure": "a guess, made by putting other elements into another crystal's structure, and relaxing or resizing it with learned potentials", "slab": {"atoms": 150, "thickness_A": 20.2, "surface_cell": {"a": 5.69, "b": 17.18, "gamma": 90.0}}}, "values": {"mean_surface_energy_J_per_m2": null, "ionisation_energy_eV": null, "electron_affinity_eV": null}, "ground_state": {"method": "r²SCAN", "program": "dft", "energy_above_hull_meV_per_atom": 2, "magnetic_order": "antiferromagnetic"}, "notes_on_the_results": {"notes": ["Those differ slightly, which adds to the error of any difference between the runs, and can by itself fail a check.", "As cut, the slab has an electric field inside, from a polar cut or from charge that passes between its sides, and it wasn't relaxed. Another termination of this face needn't have one. Such a field tilts a slab's levels, and makes its energy depend on its thickness. So its figures are unreliable, and none is given as a value.", "In r²SCAN+U (U = 2.5 eV on Fe) the crystal has a gap of 0.22 eV. Here it's relaxed and cut without the U, which our slabs keep only for closed shells, or for magnets with a clear gap. The slab's d or f electrons may still have settled in other orbitals than the crystal's, which isn't checked directly.", "The remaining notes are on the crystal's structure and ground state.", "The ground state's band edges weren't searched for again with spin–orbit coupling, so its gap with that may be too wide.", "Without a U, the gap in r²SCAN of a compound with moments on an open d shell can be several times too narrow."], "on_the_method": {"known_error": "None applies, since it gives no value."}}, "run_times": {"this_property": ["The learned potential PET-OMat, first guess at the structure, which DFT may not use (30 atoms): 10 s on 4 vCPUs (AMD EPYC).", "The learned potential PET-OMat, screening and relaxations of candidate slabs, 5 runs: from 90 s (at most 96 atoms, 1 face) to 10 min (at most 200 atoms, 10 faces) on 16 vCPUs (AMD EPYC), summing to 20 min.", "r²SCAN single point, 23 runs (spin-polarised): from 40 s (30 atoms, 75 k-points) to 27 min (150 atoms, 10 k-points, cell with vacuum) on 16 vCPUs, summing to 3.3 h.", "r²SCAN single point, 7 runs (150 atoms, 40 k-points, spin-polarised, cell with vacuum): 8.9 to 42 min each on 32 vCPUs, summing to 2.9 h.", "r²SCAN relaxation in a fixed cell, 6 runs (spin-polarised, cell with vacuum): from 8.6 min (90 atoms, 21 k-points, 5 steps) to 27 min (90 atoms, 8 k-points, 23 steps) on 16 vCPUs (Intel Xeon), summing to 1.7 h.", "r²SCAN relaxation in a fixed cell, 2 runs (150 atoms, 21 k-points, spin-polarised, cell with vacuum): 16 min (8 steps) and 19 min (7 steps) on 32 vCPUs (Intel Xeon).", "r²SCAN single point with band energies (150 atoms, 40 k-points, bands at 18 k-points, spin-polarised, cell with vacuum): 30 min on 32 vCPUs (Intel Xeon).", "r²SCAN single point with band energies (30 atoms, 32 k-points, bands at 1 k-point, spin-polarised): 48 s on 4 vCPUs (Intel Xeon).", "r²SCAN single point with band energies, 2 runs (spin-polarised): 20 s (30 atoms, 50 k-points, bands at 1 k-point) and 14 min (150 atoms, 10 k-points, bands at 18 k-points, cell with vacuum) on 16 vCPUs (Intel Xeon).", "HSE06 single point, 2 runs (30 atoms, 32 k-points, spin-polarised): 2.6 to 3.0 min each on 16 vCPUs (Intel Xeon).", "HSE06 single point, 3 runs (90 atoms, spin-polarised, cell with vacuum): from 14 min (6 k-points) to 53 min (8 k-points) on 32 vCPUs (Intel Xeon), summing to 94 min.", "PBEsol+U single point (30 atoms, 9 k-points, spin-polarised): 20 s on 4 vCPUs (Intel Xeon).", "r²SCAN single point (60 atoms, 25 k-points, spin-polarised, cell with vacuum): 6.5 min on 16 vCPUs (Intel Xeon).", "Together these used 269 vCPU-hours.", "These runs were for 8 cuts of its faces together."]}}